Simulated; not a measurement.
{"formula": "MgWO4", "space_group": "P2/c", "property": "the electronic and static permittivities, Born charges and optical vibrations at Γ", "method": {"name": "the dielectric response, starting from the crystal as relaxed in r²SCAN+D4", "program": "our DFT code", "run_in": "r²SCAN+D4", "as_run": ["Our DFT code calculated the response to a field by perturbation theory in r²SCAN, and the vibrations at Γ from displacements in r²SCAN+D4, for the relaxed crystal."], "by_quantity": ["birefringence: r²SCAN, of the electrons alone, at long wavelengths; in size", "electronic permittivity: r²SCAN", "refractive index: r²SCAN, of the electrons alone, at long wavelengths"], "in_general": "Perturbation theory gives the electronic permittivity and, except in most magnets, the Born charges. Where it can't take the ground state's functional, another stands in. Harmonic vibrations give the ions' part. Against measurements, r²SCAN's electronic permittivity was typically 5% off (HSE06's 2%), at worst 31% high or 66% low, and the top frequency 3%. Across 120 crystals, r²SCAN's static permittivity was typically 4% off below 20, and 21% above. Our DFT code gives the electrons' response and force constants. A repeat uses VASP. Our own scripts take slopes where runs give only forces or Berry phases, impose symmetry and sum rules, find the modes, and apply Gonze and Lee's formulas."}, "notes": ["Our DFT code calculated the response to a field by perturbation theory in r²SCAN, and the vibrations at Γ from displacements in r²SCAN+D4, for the relaxed crystal."], "structure": {"cell": {"a": 4.671, "b": 5.669, "c": 4.912, "beta": 90.47}, "sites": [["Mg", "2e", 0, 0.1709, 0.25], ["W", "2f", 0.5, 0.683, 0.25], ["O", "4g", 0.2427, 0.1221, 0.599], ["O", "4g", 0.2833, 0.3927, 0.0636]], "relaxed_in": "r²SCAN+D4", "starting_structure": "a measured one from the Crystallography Open Database"}, "values": {"electronic_permittivity": "4.11 (in r²SCAN)", "static_permittivity": 13.2, "refractive_index": "2.028 (in r²SCAN)", "birefringence": "0.212 (in r²SCAN)", "lowest_optical_vibration_at_Γ_in_cm⁻¹": 100, "highest_vibration_at_Γ_without_the_longitudinal_shift_in_cm⁻¹": 926, "highest_vibration_at_Γ_with_the_longitudinal_shift_in_cm⁻¹": 928}, "notes_on_the_results": {"notes": ["Electronic permittivity ε∞, with the ions held: 3.99 along b, and from 3.74 to 4.61 in the plane of a and c, with a mean of 4.11. Well below the gap and above the vibrations, the mean gives a refractive index of 2.028, and the birefringence is 0.212.", "Born charges in e, as means over directions: Mg +2.63 (principal values +2.33, +2.48 and +3.09), W +5.74 (principal values +4.42, +5.54 and +7.27), O1 −2.00 (principal values −3.68, −1.28 and −1.03), O2 −2.19 (principal values −3.67, −1.90 and −0.99).", "Static permittivity, with the ions free and the cell held: 10.8 along b, and from 10.7 to 18.0 in the plane of a and c, with a mean of 13.2. Of the 9.05 that the ions add to the mean, 2.16 comes from the vibration at 245 cm⁻¹ (kinetic energy 76% O and 20% W), 1.12 from that at 308 cm⁻¹ (75% Mg and 18% O) and 0.99 from that at 573 cm⁻¹ (89% O and 10% W). The lowest vibration that adds 0.1 or more is at 199 cm⁻¹ (71% O and 23% Mg), and adds 0.40. The polar vibrations' mean frequency, weighted by what each adds and taken over inverse squares, is 307 cm⁻¹.", "Optical vibrations at Γ, without the longitudinal shift, run from 100 to 926 cm⁻¹, and number 33. The lowest one's kinetic energy is 90% W, and the highest one's 96% O. With the field that a long polar wave brings, the highest frequency in any direction is 928 cm⁻¹."]}, "run_times": {"this_calculation": ["Our DFT code, r²SCAN+D4 finite-difference Γ-point phonons with their ground state (12 atoms, 72 k-points): 7.3 min on 16 vCPUs (Intel Xeon).", "Our DFT code, r²SCAN DFPT permittivity and Born charges with their ground state (12 atoms, 72 k-points, 288-point k-mesh for the field's response in a reduced basis): 58 s on 16 vCPUs (Intel Xeon).", "Together these used 2.2 vCPU-hours."]}}